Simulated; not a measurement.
{"formula": "Rb2PaUS6", "space_group": "Fm-3m", "property": "Bader charges", "method": {"name": "r²SCAN+rVV10, with Bader's analysis of the density", "program": "our DFT code", "known_error": "In our tests on over 100 crystals, our DFT code's and VASP's mean charges of an element differed by 0.01 e in the median, and by about 0.3 e at most, in perchlorates, where our DFT code's match a calculation with all the electrons."}, "notes": ["A Bader charge is not an oxidation state: in a salt it's usually smaller, and in an alloy it also counts how the atoms share the space.", "Our own script averages the atoms' charges, and gives any maximum of the density on a bond between two like atoms of a non-metal or metalloid to those atoms.", "The values leave out spin–orbit coupling.", "The remaining notes are on the crystal's structure and ground state.", "Few compounds of Pa have been made, so a missing competing phase is likelier than usual.", "A partly filled 5f shell has several states in r²SCAN, and a calculation can end in one that is up to 0.1 eV per atom above the lowest, with another gap and another ranking of the magnetic orders.", "The ground state's moments on uranium are the spins alone, without the orbital moments that spin–orbit coupling brings. The real moments on uranium, and their order, may be quite different, or they may vanish.", "r²SCAN puts the filled 5f levels of uranium too high and the empty ones too low, so the real gap may be much wider than r²SCAN's.", "With spin–orbit coupling a gap in r²SCAN+rVV10 is usually too narrow, so it needn't be nearer the real one than the gap without.", "r²SCAN+rVV10 can choose the wrong magnetic order, or give one to a crystal that really has none."], "values": {"mean_charges_e": {"Rb": 0.85, "Pa": 2.34, "U": 2.18, "S": -1.04}, "mean_basin_volumes_Å3": {"Rb": 28.1, "Pa": 18.5, "U": 18.2, "S": 31.7}}, "structure": {"cell": {"a": 10.424}, "sites": [["Rb", "8c", 0.25, 0.25, 0.25], ["Pa", "4a", 0, 0, 0], ["U", "4b", 0.5, 0.5, 0.5], ["S", "24e", 0.251, 0, 0]], "relaxed_in": "r²SCAN+rVV10", "starting_structure": "a calculated one from the Alexandria database"}, "ground_state": {"method": "r²SCAN+rVV10", "program": "our DFT code", "energy_above_hull_meV_per_atom": 1, "magnetic_order": "antiferromagnetic"}, "run_times": {"this_property": ["Our DFT code, r²SCAN+rVV10 single point with Bader charges (20 atoms, 64 k-points, spin-polarised): 33 s on 16 vCPUs (AMD EPYC)."]}}